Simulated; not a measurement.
{"formula": "ScMgSi", "space_group": "Pnma", "property": "a calculation that gave no result", "of": {"calculation": "magnetocrystalline anisotropy", "settings": {"functional": "r2SCAN", "self-consistent": false}}, "method": {"name": "magnetocrystalline anisotropy, for the crystal as relaxed in r²SCAN", "program": "dft"}, "caution": "The crystal's structure or ground state is in some doubt; see the notes after the results.", "structure": {"cell": {"a": 6.792, "b": 4.06, "c": 8.286}, "sites": [["Sc", "4c", 0.0346, 0.25, 0.1713], ["Mg", "4c", 0.1439, 0.25, 0.5597], ["Si", "4c", 0.2501, 0.25, 0.8706]], "relaxed_in": "r²SCAN", "starting_structure": "a calculated one from the Alexandria database"}, "ground_state": {"method": "r²SCAN", "program": "dft", "energy_above_hull_meV_per_atom": 81, "magnetic_order": "ferromagnetic", "kind_of_order_is_decided_in_this_method": false}, "notes_on_the_results": {"notes": ["The anisotropy is not settled, since the spins' response to spin–orbit coupling could not be solved.", "The remaining notes are on the crystal's structure and ground state.", "The magnetic order is undecided, since the lowest states are too close to rank with confidence. DFT often gives a metal weak moments that the real one lacks, so this one's may not be real."]}, "run_times": {"this_calculation": ["r²SCAN single point with force-theorem magnetic anisotropy, stopped by an error (12 atoms, 250 k-points, spin-polarised): 51 s on 16 vCPUs (Intel Xeon)."]}}